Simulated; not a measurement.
{"formula": "BaLaCu2O5", "space_group": "P4/mmm", "property": "electric field gradients and quadrupole couplings", "method": {"name": "r²SCAN", "program": "dft", "known_error": "In our tests on 74 crystals, none a known magnet or with a U, 83 quadrupole couplings lay typically 10% from the measured ones, but small ones can be far off, and in four salts with nearly degenerate d orbitals Fe's Mössbauer splittings were mostly 1.6 to 3 times too large."}, "notes": ["The gradients are for atoms at rest. Vzz is the tensor's principal value of largest size. A coupling is the size of eQVzz/h, for the isotope's tabulated quadrupole moment Q (Stone, IAEA, INDC(NDS)-0833, 2021). A site's number counts its element's sites in the structure's order.", "The gradients are those of the magnetic state, whose order, uneven filling of the orbitals or slight distortion can give a site a gradient or an asymmetry that the structure's symmetry forbids. Where it makes a site's atoms differ, the largest is given. An NQR line leaves out the hyperfine field of that order, which would split it.", "The remaining notes are on the crystal's structure and ground state.", "Without a U, r²SCAN can turn an insulating oxide or halide with moments into a metal.", "r²SCAN can give a metal moments that are too large, or that the real one lacks, and can choose the wrong order."], "caution": "Some of these results are doubtful; see the notes after them.", "structure": {"cell": {"a": 3.928, "c": 7.685}, "sites": [["Ba", "1a", 0, 0, 0], ["La", "1b", 0, 0, 0.5], ["Cu", "2h", 0.5, 0.5, 0.2573], ["O", "1c", 0.5, 0.5, 0], ["O", "4i", 0, 0.5, 0.2966]], "relaxed_in": "r²SCAN", "starting_structure": "a calculated one from the Alexandria database"}, "values": {"sites": {"Ba": {"Vzz_1e21_V_per_m2": 7.95, "asymmetry": 0.0, "isotope": "137Ba", "quadrupole_coupling_size_MHz": 45.4, "highest_NQR_line_MHz": 22.7}, "La": {"Vzz_1e21_V_per_m2": -11.8, "asymmetry": 0.0, "isotope": "139La", "quadrupole_coupling_size_MHz": 58.8, "highest_NQR_line_MHz": 12.6}, "Cu": {"Vzz_1e21_V_per_m2": -4.44, "asymmetry": 0.0, "Vzz_axis": "along c (towards a neighbouring O)", "isotope": "63Cu", "quadrupole_coupling_size_MHz": 23.6, "highest_NQR_line_MHz": 11.8}, "O1": {"Vzz_1e21_V_per_m2": 16.2, "asymmetry": 0.0, "isotope": "17O", "quadrupole_coupling_size_MHz": 10.0, "highest_NQR_line_MHz": 3.01}, "O2": {"Vzz_1e21_V_per_m2": 11.8, "asymmetry": 0.43, "isotope": "17O", "quadrupole_coupling_size_MHz": 7.32, "highest_NQR_line_MHz": 2.12}}}, "ground_state": {"method": "r²SCAN", "program": "dft", "energy_above_hull_meV_per_atom": 20, "magnetic_order": "antiferromagnetic"}, "notes_on_the_results": {"notes": ["By Löwdin's projections, Cu's d orbitals hold 9.22 electrons, and dxy + dx²−y² − (dxz + dyz)/2 − dz² is −0.26, with z along the axis of Vzz. These counts move charge from anions to cations, so they compare only between sites with like neighbours, and to about 0.03 electron. A positive imbalance makes Vzz more positive, but uneven p orbitals, which aren't counted, often outweigh it.", "At Ba, La, O1 and O2, a coarser mesh of k-points may change the gradient by up to a quarter, or by 0.04 × 10²¹ V/m² where it is small."]}, "run_times": {"this_property": ["r²SCAN single point with electric field gradients, 2 runs (18 atoms, spin-polarised): 32 s (392 k-points) and 53 s (864 k-points) on 16 vCPUs (AMD EPYC).", "r²SCAN single point (18 atoms, 400 k-points, spin-polarised): 37 s on 16 vCPUs (AMD EPYC).", "Together these used 33 vCPU-minutes."]}}